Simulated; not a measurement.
{"formula": "HgBeSe2", "space_group": "Pna2_1", "property": "elastic stiffness", "method": {"name": "r²SCAN, from the stresses under strains of about 1% with the atoms relaxed, at 0 K", "program": "dft", "known_error": "In our tests of r²SCAN on semiconductors and insulators without moments, the bulk modulus was typically 6% from the measured one (167 crystals), and the shear modulus 4%, mostly too high (57)."}, "notes": ["The constants are the independent ones, in Voigt's notation, with x along a and y in the plane of a and b.", "The first three moduli are a polycrystal's, as Hill's means of Reuss's and Voigt's bounds, and they give the sound speeds and the Debye temperature. The hydrostatic bulk modulus is a single crystal's, in the limit of zero pressure. The minimum conductivity is Cahill's estimate of what vibrations alone would carry in the same solid fully disordered, at high temperature, and isn't the crystal's.", "An elastically stable crystal can still have unstable vibrations.", "The values leave out spin–orbit coupling.", "The remaining notes are on the crystal's structure and ground state.", "The gap in r²SCAN is typically 20 to 30% too narrow, by our tests.", "With spin–orbit coupling a gap in r²SCAN is usually too narrow, so it needn't be nearer the real one than the gap without."], "structure": {"cell": {"a": 6.797, "b": 8.027, "c": 6.567}, "sites": [["Hg", "4a", 0.0879, 0.1249, 0], ["Be", "4a", 0.0712, 0.6256, 0.0068], ["Se", "4a", 0.0536, 0.5962, 0.6653], ["Se", "4a", 0.1103, 0.1527, 0.5978]], "relaxed_in": "r²SCAN", "starting_structure": "a calculated one from the Alexandria database"}, "values": {"bulk_modulus_GPa": 63.1, "shear_modulus_GPa": 28.9, "young_modulus_GPa": 75.2, "poisson_ratio": 0.3, "elastically_stable": true, "elastic_constants_GPa": {"C11": 97.4, "C12": 46.8, "C13": 34.3, "C22": 106, "C23": 39.0, "C33": 126, "C44": 25.3, "C55": 23.6, "C66": 28.7}, "density_g_per_cm3": 6.81, "hydrostatic_bulk_modulus_GPa": 62.9, "bulk_modulus_bounds_GPa": [62.9, 63.3], "shear_modulus_bounds_GPa": [28.3, 29.5], "universal_anisotropy_index": 0.23, "bulk_over_shear_modulus": 2.19, "young_moduli_along_x_y_z_GPa": [74.1, 79.0, 108], "linear_compressibilities_along_x_y_z_per_TPa": [6.23, 4.96, 4.69], "longitudinal_sound_speed_km_per_s": 3.86, "transverse_sound_speed_km_per_s": 2.06, "mean_sound_speed_km_per_s": 2.3, "debye_temperature_K": 243, "minimum_lattice_thermal_conductivity_W_per_m_K": 0.56}, "ground_state": {"method": "r²SCAN", "program": "dft", "energy_above_hull_meV_per_atom": 30, "magnetic_order": "none"}, "run_times": {"this_property": ["r²SCAN relaxation in a fixed cell for the elastic constants, 7 runs (16 atoms, 54 k-points): from 16 s (4 steps) to 91 s (5 steps) on 16 vCPUs (Intel Xeon), summing to 6.1 min."]}}